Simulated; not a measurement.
{"formula": "Na2Ag2HfSe4", "space_group": "C2/m", "property": "Bader charges", "method": {"name": "r²SCAN, with Bader's analysis of the density", "program": "our DFT code", "known_error": "In our tests on over 100 crystals, our DFT code's and VASP's mean charges of an element differed by 0.01 e in the median, and by about 0.3 e at most, in perchlorates, where our DFT code's match a calculation with all the electrons."}, "notes": ["Sites are numbered by element in the order of the structure's list, and are given only where an element's atoms differ by 0.05 e or more.", "A Bader charge is not an oxidation state: in a salt it's usually smaller, and in an alloy it also counts how the atoms share the space.", "Our own script averages the atoms' charges, and gives any maximum of the density on a bond between two like atoms of a non-metal or metalloid to those atoms.", "The values leave out spin–orbit coupling.", "The remaining notes are on the crystal's structure and ground state.", "r²SCAN puts Cu's and Ag's filled d levels too high, so such a compound's gap is typically 0.6 to 1.1 eV too narrow, and can close."], "values": {"mean_charges_e": {"Na": 0.87, "Ag": 0.21, "Hf": 2.13, "Se": -1.07}, "charges_of_unlike_sites_e": {"Se1": -1.02, "Se2": -1.12}, "mean_basin_volumes_Å3": {"Na": 10.2, "Ag": 20.7, "Hf": 13.7, "Se": 33.5}}, "structure": {"cell": {"a": 15.444, "b": 3.983, "c": 7.71, "beta": 117.86}, "sites": [["Na", "4i", 0.1508, 0, 0.554], ["Ag", "4i", 0.3214, 0, 0.0463], ["Hf", "2a", 0, 0, 0], ["Se", "4i", 0.1987, 0, 0.2128], ["Se", "4i", 0.49, 0, 0.748]], "relaxed_in": "r²SCAN", "starting_structure": "a calculated one from the Alexandria database"}, "ground_state": {"method": "r²SCAN", "program": "our DFT code", "energy_above_hull_meV_per_atom": 73, "magnetic_order": "none"}, "run_times": {"this_property": ["Our DFT code, r²SCAN single point with Bader charges (9 atoms, 200 k-points): 38 s on 4 vCPUs (Intel Xeon)."]}}